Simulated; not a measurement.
{"formula": "K3HPo", "space_group": "Pm-3m", "property": "refractive index and optical absorption", "method": {"name": "r²SCAN with spin–orbit coupling, by independent particles, with the shift that would give HSE06's gap without the coupling, and without excitons, local fields or phonons", "program": "dft", "known_error": "In our tests it missed 15 measured gaps of compounds of Tl, Pb or Bi by 0.4 eV on average, mostly too low, and eight refractive indices were 4% too high."}, "notes": ["Each transition is smeared by 0.1 eV, which limits how well an onset is placed.", "The remaining notes are on the crystal's structure and ground state.", "Nearly all the compounds of Po from which the hull is built are copies of like elements' compounds, so a missing competing phase is likelier than usual.", "Without spin–orbit coupling, the gap in r²SCAN+rVV10 of a compound of Pb, Bi or Po can be far wider than the real one, as it is in PbTe and Bi₂Te₃.", "With spin–orbit coupling a gap in r²SCAN+rVV10 is usually too narrow, so it needn't be nearer the real one than the gap without."], "structure": {"cell": {"a": 5.375}, "sites": [["K", "3c", 0, 0.5, 0.5], ["H", "1b", 0.5, 0.5, 0.5], ["Po", "1a", 0, 0, 0]], "relaxed_in": "r²SCAN+rVV10", "starting_structure": "a guess, made by putting other elements into another crystal's structure, with its cell estimated from like compounds, by learned potentials and a fit to DFT's volumes"}, "values": {"refractive_index_at_long_wavelengths": 2.05, "electronic_permittivity": 4.2, "refractive_index_at_589_nm": 2.23, "abbe_number": 6.3, "onset_of_direct_absorption_at_1_per_μm_eV": 2.79, "onset_above_band_gap_eV": 0.01, "onset_of_direct_absorption_at_10_per_μm_eV": 3.11, "direct_absorption_at_589_nm_per_μm": 0, "efficiency_of_an_ideal_solar_cell_0.5_μm_thick_by_direct_absorption_percent": 7.0}, "ground_state": {"method": "r²SCAN+rVV10", "program": "dft", "energy_above_hull_meV_per_atom": 0, "magnetic_order": "none"}, "notes_on_the_results": {"notes": ["Every transition is moved up by 0.20 eV, which without the coupling would make the least direct gap 3.37 eV, as in HSE06. The coupling narrows r²SCAN's least direct gap by 0.59 eV, to 2.58 eV, which the shift makes 2.78 eV. It narrows r²SCAN's band gap by 0.59 eV, and the same change turns the 3.37 eV in HSE06 into 2.78 eV.", "Up to 10 eV, the mean ε₂, smoothed by 0.1 eV, has peaks of 6.3 at 4.3 eV and 5.5 at 5.6 eV.", "Sunlight (AM1.5G) offers 3.2 mA/cm² above the band gap of 2.78 eV, of which a film 500 nm thick on a mirror, with no reflection at its front, absorbs 3.1. With only the radiative loss of a perfect absorber with that gap, a film's efficiency would be 7.0%.", "Without the coupling, by the same functional and shift, absorption would reach 1 per μm at 3.37 eV, which is at its band gap of 3.37 eV; the index at 589 nm would be 2.16; the Abbe number would be 9.4; a film's efficiency would be 1.8%."]}, "run_times": {"this_property": ["r²SCAN single point, 2 runs (5 atoms): 2 s (54 k-points) and 3 s (256 k-points) on 4 vCPUs (Intel Xeon).", "r²SCAN single point with band energies, 2 runs (5 atoms, 54 k-points): 2 s (bands at 2 k-points) and 4 s (bands at 36 k-points) on 4 vCPUs (Intel Xeon).", "HSE06 single point (5 atoms, 32 k-points): 5 s on 16 vCPUs (Intel Xeon).", "r²SCAN+SOC single point with band energies (5 atoms, 54 k-points, with a search for the band edges over many further k-points): 14 s on 16 vCPUs (Intel Xeon).", "r²SCAN+SOC single point with independent-particle optics (5 atoms, 5×5×5 k-mesh, 30×30×30 k-mesh for the optics, 56 empty bands): 5.6 min on 16 vCPUs (AMD EPYC).", "r²SCAN single point with independent-particle optics (5 atoms, 5×5×5 k-mesh, 30×30×30 k-mesh for the optics, 28 empty bands): 25 s on 16 vCPUs (AMD EPYC).", "r²SCAN single point with independent-particle optics (5 atoms, 108 k-points, 28 empty bands, k·p interpolation between the k-points): 22 s on 4 vCPUs (Intel Xeon).", "Together these used 1.7 vCPU-hours."]}}